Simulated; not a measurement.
{"formula": "Ti3MoB4", "space_group": "Pm", "property": "relaxed structure and formation energy", "method": {"name": "r²SCAN", "program": "dft", "known_error": "On alloys and other crystals with few anions or none in our tests, it missed measured formation enthalpies by 0.05 eV per atom and volumes by 1.5% on average. Its competing phases and elements may have used one too. Put on one zero, their energies agreed within 0.13 meV per atom in nine of ten, but about one magnetic run in fifty ended in another state."}, "notes": ["A learned potential took the relaxation's first steps, and DFT finished it. No distortion of lower symmetry was looked for, except any that an order of spins or orbitals brings, so the crystal may be unstable against one.", "The hull is built from a list of measured and predicted phases of these elements, in the same method. Most of those were relaxed by a learned potential and then loosely by DFT, which in a few left the potential's cell as it was.", "In our tests the cohesive energies of 22 transition metals missed by 0.4 eV per atom on average, and a compound carries its elements' errors in proportion.", "The states at the Fermi level are averaged over about 0.1 eV.", "A label such as Ti1 counts that element's sites, in the structure's order.", "The formation energy is relative to ω-Ti (lower in r²SCAN than its usual form), bcc Mo and α-rhombohedral B.", "Our list of phases has no other structure of this formula, so none was compared.", "The relaxed crystal is itself among the listed phases, one from the Materials Project."], "structure": {"cell": {"a": 4.537, "b": 3.05, "c": 6.021, "beta": 90.36}, "sites": [["Ti", "1a", 0, 0, 0], ["Ti", "1a", 0.2609, 0, 0.4938], ["Ti", "1b", 0.5048, 0.5, 0.8478], ["Mo", "1b", 0.7561, 0.5, 0.3512], ["B", "1a", 0.4788, 0, 0.1414], ["B", "1a", 0.7769, 0, 0.6408], ["B", "1b", 0.2776, 0.5, 0.2014], ["B", "1b", 0.9811, 0.5, 0.701]], "relaxed_in": "r²SCAN", "before_relaxation": {"source": "a calculated one from the Materials Project", "space_group": "Pm", "cell": {"a": 4.541, "b": 3.05, "c": 6.028, "beta": 90.39}, "sites": [["Ti", "1a", 0, 0, 0], ["Ti", "1a", 0.2607, 0, 0.4935], ["Ti", "1b", 0.5045, 0.5, 0.8479], ["Mo", "1b", 0.7557, 0.5, 0.3514], ["B", "1a", 0.4786, 0, 0.1414], ["B", "1a", 0.7765, 0, 0.6405], ["B", "1b", 0.2775, 0.5, 0.2014], ["B", "1b", 0.9803, 0.5, 0.7007]]}}, "values": {"formation_energy_eV_per_atom": -0.884, "energy_above_hull_meV_per_atom": 0, "cohesive_energy_eV_per_atom": 6.44, "band_gap_eV": 0.0, "states_at_fermi_level_per_eV_per_atom": 0.39, "unenhanced_sommerfeld_coefficient_mJ_per_K2_per_mol_of_atoms": 0.93, "density_g_per_cm3": 5.64, "volume_Å3_per_atom": 10.41, "magnetic_order": "none", "dimensions_of_bonding": 3, "is_polar": true, "nearest_neighbours_Å": {"B–B": 1.81, "Mo–B": 2.32, "Ti–B": 2.32}, "neighbours": {"Ti1": "7 B at 2.32 to 2.52 Å, 2 Mo at 2.84 Å and 8 Ti at 2.86 to 3.28 Å", "Ti2": "7 B at 2.33 to 2.50 Å, 6 Ti at 2.84 to 3.28 Å and 4 Mo (2 at 2.85 and 2 at 2.88 Å)", "Ti3": "7 B at 2.33 to 2.53 Å, 8 Ti at 2.84 to 3.05 Å and 2 Mo at 3.21 and 3.23 Å", "Mo": "7 B at 2.32 to 2.54 Å, 8 Ti at 2.84 to 3.23 Å and 2 Mo at 3.05 Å", "B1, B2 and B3": "2 B at 1.81 to 1.82 Å (114° apart), 5 Ti at 2.32 to 2.52 Å and 2 Mo at 2.32 to 2.54 Å", "B4": "2 B at 1.82 Å (114° apart), 1 Mo at 2.33 Å and 6 Ti at 2.34 to 2.53 Å"}, "lowest_mixture_of_other_formulas": [{"formula": "Ti3B4", "space_group": "Immm", "share_of_atoms": 0.656, "formation_energy_eV_per_atom": -0.993, "structure_is_from": "the Materials Project"}, {"formula": "TiB2", "space_group": "P6/mmm", "share_of_atoms": 0.188, "formation_energy_eV_per_atom": -1.115, "structure_is_from": "the Materials Project"}, {"formula": "TiMo4", "space_group": "R-3m", "share_of_atoms": 0.156, "formation_energy_eV_per_atom": -0.137, "structure_is_from": "OQMD"}], "energy_above_that_mixture_meV_per_atom": -2}, "notes_on_the_results": {"notes": ["No lower state came from starting with parallel or opposed spins."]}, "run_times": {"relaxation_and_ground_state": ["The learned potential PET-MAD, first guess at the structure, which DFT may not use (8 atoms): 11 s on 4 vCPUs (AMD EPYC).", "r²SCAN single point, 9 runs (8 atoms): from 9 s (384 k-points, light settings) to 22 s (360 k-points, spin-polarised, light settings) on 4 vCPUs (AMD EPYC), summing to 2.5 min.", "r²SCAN single point, 3 runs: from 11 s (8 atoms, 1,008 k-points) to 21 s (16 atoms, 192 k-points, spin-polarised, light settings) on 16 vCPUs (AMD EPYC), summing to 45 s.", "r²SCAN relaxation (8 atoms, 420 k-points, 5 steps): 10 s on 16 vCPUs (AMD EPYC).", "r²SCAN single point with band energies (8 atoms, 540 k-points, bands at 680 k-points): 14 s on 16 vCPUs (AMD EPYC).", "Together these used 29 vCPU-minutes."]}}